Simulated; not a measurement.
{"formula": "CaAuAl6", "space_group": "P4/mmm", "property": "plasma frequency and Fermi velocity", "method": {"name": "r²SCAN", "program": "The DFT code and BoltzTraP2 26.3.1", "known_error": "In our tests on 28 metals, its plasma frequencies missed the measured ones by 13% in the median and were mostly too high, most of all in the magnets Fe and FeSn, at 1.7 and 2.6 times the measured."}, "notes": ["BoltzTraP2 interpolated the bands from 312 irreducible k-points. The sums over the Fermi surface are at 300 K, without spin–orbit coupling. The plasma frequency is Drude's, unscreened. All electrons are taken to have one mean free path λ, which isn't calculated. Correlations that make electrons heavier are left out."], "values": {"plasma_frequency_eV": 4.22, "rms_fermi_velocity_1e5_m_per_s": 9.46, "resistivity_times_mean_free_path_1e-16_ohm_m2": 27.1, "lowest_plasma_frequency_eV": 3.61, "highest_plasma_frequency_eV": 4.49, "resistivity_times_mean_free_path_along_best_axis_1e-16_ohm_m2": 24.7, "resistivity_times_mean_free_path_along_worst_axis_1e-16_ohm_m2": 33.5}, "structure": {"cell": {"a": 4.25, "c": 8.749}, "sites": [["Ca", "1a", 0, 0, 0], ["Au", "1b", 0, 0, 0.5], ["Al", "2h", 0.5, 0.5, 0.1465], ["Al", "4i", 0, 0.5, 0.3272]], "relaxed_in": "r²SCAN", "starting_structure": "a calculated one from the Alexandria database"}, "ground_state": {"method": "r²SCAN", "program": "dft", "energy_above_hull_meV_per_atom": 18, "magnetic_order": "none"}, "notes_on_the_results": {"notes": ["The plasma frequency is 4.49 eV in the ab plane and 3.61 along c, with a root mean square of 4.22. On their own k-mesh, these sums have 0.15 states per eV and atom at the Fermi level.", "The resistivity times λ is 24.7 × 10⁻¹⁶ Ω m² in the ab plane and 33.5 along c, with a harmonic mean of 27.1."]}, "run_times": {"this_property": ["r²SCAN single point with band energies, 2 runs (8 atoms, 294 k-points): 10 s (bands at 60 k-points) and 11 s (bands at 126 k-points) on 4 vCPUs (AMD EPYC).", "r²SCAN single point with band energies, 3 runs (8 atoms, 294 k-points): from 6 s (bands at 312 k-points) to 9 s (bands at 320 k-points) on 16 vCPUs (AMD EPYC), summing to 22 s.", "BoltzTraP2, band interpolation and Boltzmann transport, 3 runs (8 atoms, 4 bands): from 9 s (60 irreducible k-points) to 9 s (312 irreducible k-points) on 4 vCPUs (AMD EPYC), summing to 27 s.", "Together these used 9.1 vCPU-minutes."]}}